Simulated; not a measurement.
{"formula": "Tl2TeI2Br4", "space_group": "I4/m", "property": "refractive index and optical absorption", "method": {"name": "r²SCAN+rVV10 by independent particles, moved to HSE06's gap, without excitons, local fields, phonons or spin–orbit coupling", "program": "dft", "known_error": "In our tests on 54 crystals with direct gaps over 1.2 eV, it missed the refractive index measured below the gap by 3% on average, while Abbe numbers were about a quarter too high, and absorption near the edge was often only half the measured."}, "notes": ["The onsets share the error of HSE06's gap. In our tests on 150 semiconductors to which it gave 1 to 4 eV, HSE06 missed the measured gap by 0.3 eV on average, and was up to about 1 eV too narrow in ionic ones.", "In our tests on five halides of Tl or Pb, HSE06's gap with the coupling was 0.4 to 1.0 eV narrower than the measured one.", "Coordinates of k are in the reciprocal axes of the conventional cell.", "The remaining notes are on the crystal's structure and ground state.", "Without spin–orbit coupling, the gap in r²SCAN+rVV10 of a halide of Tl or Pb is typically about 10% too narrow."], "caution": "Some of these results are doubtful; see the notes after them.", "values": {"refractive_index_at_long_wavelengths": 2.58, "electronic_permittivity": 6.65, "refractive_index_at_589_nm": 2.95, "refractive_index_at_589_nm_by_polarisation": {"across c": 2.77, "along c": 3.29}, "birefringence_at_long_wavelengths": 0.22, "birefringence_at_589_nm": 0.512, "abbe_number": null, "onset_of_direct_absorption_at_1_per_μm_eV": 2.61, "onset_above_band_gap_eV": 0.33, "onset_of_direct_absorption_at_10_per_μm_eV": 2.63, "direct_absorption_at_589_nm_per_μm": 0, "efficiency_of_an_ideal_solar_cell_0.5_μm_thick_by_direct_absorption_percent": 8.9}, "structure": {"cell": {"a": 7.349, "c": 11.533}, "sites": [["Tl", "4d", 0, 0.5, 0.25], ["Te", "2a", 0, 0, 0], ["I", "4e", 0, 0, 0.2553], ["Br", "8h", 0.1905, 0.3158, 0]], "relaxed_in": "r²SCAN+rVV10", "starting_structure": "a calculated one, made by putting other elements into a structure from the Materials Project or the Crystallography Open Database and relaxing it with the learned potential PET-OMat"}, "ground_state": {"method": "r²SCAN+rVV10", "program": "dft", "energy_above_hull_meV_per_atom": 5, "magnetic_order": "none"}, "notes_on_the_results": {"notes": ["Every transition is moved up by 0.39 eV, which makes the least direct gap 2.61 eV, as in HSE06. The band gap in HSE06 is 2.27 eV, and without phonons nothing is absorbed between the two.", "The transition across r²SCAN+rVV10's least direct gap, at a point near k = (0.41, 0.04, 0.49), is allowed: its Kane energy 2|p|²/m is 1.46 eV, as a mean over polarisations (0.46 across c and 3.5 along c).", "Up to 10 eV, the mean ε₂, smoothed by 0.1 eV, has peaks of 6.9 at 2.9 eV, 10 at 3.6 eV and 8.2 at 4.8 eV.", "The mean index rises by 0.6902 from 656 to 486 nm, for an Abbe number of 2.8, which doesn't count, since the crystal absorbs at or near those wavelengths.", "Sunlight (AM1.5G) offers 9.4 mA/cm² above the band gap of 2.27 eV, of which a film 500 nm thick on a mirror, with no reflection at its front, absorbs 5.0 by direct transitions. With only the radiative loss of a perfect absorber with that gap, a film's efficiency would be 8.9%. With so indirect a gap a real film also absorbs with a phonon's help, as silicon does, and could be far more efficient.", "Spin–orbit coupling, which is left out, narrows the least direct gap by 0.19 eV, and may move the onsets by as much."]}, "run_times": {"this_property": ["HSE06 single point with band energies (9 atoms, 3×3×3 k-mesh, bands at 6 k-points): 18 s on 16 vCPUs (Intel Xeon).", "r²SCAN+rVV10 single point with independent-particle optics (9 atoms, 4×4×4 k-mesh, 106 bands, k·p interpolation between the k-points): 22 s on 4 vCPUs (AMD EPYC).", "r²SCAN+rVV10 single point with independent-particle optics (9 atoms, 4×4×4 k-mesh, 1 k-point for the optics, 19 empty bands): 17 s on 4 vCPUs (AMD EPYC).", "Together these used 7.4 vCPU-minutes."]}}